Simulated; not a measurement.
{"formula": "Sr2Ni4AlGe3", "space_group": "P-4m2", "property": "relaxed structure and formation energy", "method": {"name": "r²SCAN", "program": "dft", "known_error": "On alloys and other crystals with few anions or none in our tests, it missed measured formation enthalpies by 0.05 eV per atom and volumes by 1.5% on average. Its competing phases and elements may have used any of our builds. Put on one zero, their energies agreed within 0.13 meV per atom in nine of ten, but about one magnetic run in fifty ended in another state."}, "notes": ["A learned potential took the relaxation's first steps, and DFT finished it. No distortion of lower symmetry was looked for, except any that an order of spins or orbitals brings, so the crystal may be unstable against one.", "The hull is built from a list of measured and predicted phases of these elements, in the same method. Most of those were relaxed by a learned potential and then loosely by DFT, which in a few left the potential's cell as it was.", "In our tests the cohesive energies of 22 transition metals missed by 0.4 eV per atom on average, and a compound carries its elements' errors in proportion.", "The states at the Fermi level are averaged over about 0.1 eV.", "A label such as Ni1 counts that element's sites, in the structure's order.", "The formation energy is relative to fcc Sr (ferromagnetic in r²SCAN, unlike the real metal; the moments lower that metal by about 8 meV per Sr atom), ferromagnetic fcc Ni, fcc Al and diamond Ge.", "Our list of phases has no other structure of this formula, so none was compared."], "structure": {"cell": {"a": 4.154, "c": 10.017}, "sites": [["Sr", "2g", 0, 0.5, 0.246], ["Ni", "1a", 0, 0, 0], ["Ni", "1b", 0.5, 0.5, 0], ["Ni", "2g", 0, 0.5, 0.629], ["Al", "1c", 0.5, 0.5, 0.5], ["Ge", "1d", 0, 0, 0.5], ["Ge", "2g", 0, 0.5, 0.8808]], "relaxed_in": "r²SCAN", "before_relaxation": {"source": "a calculated one from the Alexandria database", "space_group": "P-4m2", "cell": {"a": 4.182, "c": 10.137}, "sites": [["Sr", "2g", 0, 0.5, 0.2461], ["Ni", "1a", 0, 0, 0], ["Ni", "1b", 0.5, 0.5, 0], ["Ni", "2g", 0, 0.5, 0.6297], ["Al", "1c", 0.5, 0.5, 0.5], ["Ge", "1d", 0, 0, 0.5], ["Ge", "2g", 0, 0.5, 0.8799]]}}, "values": {"formation_energy_eV_per_atom": -0.47, "energy_above_hull_meV_per_atom": 91, "cohesive_energy_eV_per_atom": 4.21, "band_gap_eV": 0.0, "states_at_fermi_level_per_eV_per_atom": 0.65, "unenhanced_sommerfeld_coefficient_mJ_per_K2_per_mol_of_atoms": 1.54, "density_g_per_cm3": 6.29, "volume_Å3_per_atom": 17.28, "magnetic_order": "none", "dimensions_of_bonding": 3, "is_polar": false, "nearest_neighbours_Å": {"Ni–Ge": 2.4, "Ni–Al": 2.45, "Sr–Ni": 3.19}, "neighbours": {"Sr": "8 Ni (4 at 3.19 and 4 at 3.22 Å), 6 Ge (4 at 3.20 and 2 at 3.28 Å) and 2 Al at 3.28 Å [1 more Ge at 3.66 Å]", "Ni1 and Ni2": "4 Ge at 2.40 Å, 4 Ni at 2.94 Å and 4 Sr at 3.22 Å", "Ni3": "2 Al at 2.45 Å, 3 Ge (2 at 2.45 and 1 at 2.52 Å) and 4 Sr at 3.19 Å", "Al": "4 Ni at 2.45 Å, 4 Ge at 2.94 Å and 4 Sr at 3.28 Å [distorted cuboctahedron]", "Ge1": "4 Ni at 2.45 Å, 4 Al at 2.94 Å and 4 Sr at 3.28 Å [distorted cuboctahedron]", "Ge2": "5 Ni (4 at 2.40 and 1 at 2.52 Å) and 4 Sr at 3.20 Å [1 more Sr at 3.66 Å]"}, "shortest_distances_of_other_pairs_Å": {"Ge–Ge": 3.79}, "lowest_mixture_of_other_formulas": [{"formula": "SrNi2Ge2", "space_group": "I4/mmm", "share_of_atoms": 0.5, "formation_energy_eV_per_atom": -0.521, "structure_is_from": "the Materials Project"}, {"formula": "SrNiGe", "space_group": "Pnma", "share_of_atoms": 0.3, "formation_energy_eV_per_atom": -0.551, "structure_is_from": "the Materials Project"}, {"formula": "NiAl", "space_group": "Pm-3m", "share_of_atoms": 0.2, "formation_energy_eV_per_atom": -0.676, "structure_is_from": "the Materials Project"}], "energy_above_that_mixture_meV_per_atom": 91}, "notes_on_the_results": {"notes": ["No lower state came from starting with parallel or opposed spins."]}, "run_times": {"relaxation_and_ground_state": ["The learned potential PET-OMat, first guess at the structure, which DFT may not use (10 atoms): 8 s on 4 vCPUs (AMD EPYC).", "r²SCAN single point, 12 runs: from 10 s (10 atoms, 196 k-points, light settings) to 34 s (20 atoms, 98 k-points, spin-polarised, light settings) on 4 vCPUs, summing to 4.3 min.", "r²SCAN single point (20 atoms, 108 k-points, spin-polarised, light settings): 24 s on 16 vCPUs (AMD EPYC).", "r²SCAN relaxation (10 atoms, 256 k-points, 6 steps): 17 s on 16 vCPUs (Intel Xeon).", "r²SCAN single point with band energies (10 atoms, 256 k-points, bands at 144 k-points): 13 s on 16 vCPUs (AMD EPYC).", "Together these used 32 vCPU-minutes."]}}